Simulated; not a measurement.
{"formula": "MgH2", "space_group": "Pbcn", "property": "band gap under pressure", "method": {"name": "r²SCAN, from cells of slightly less and more volume with the shape and atoms relaxed, at 0 K", "program": "dft", "known_error": "In our tests of r²SCAN on nine mostly stiff crystals without moments, the gap's dE/d ln V was on average 1.0 eV from the measured one and its dE/dP 7 meV per GPa, though a soft crystal's error per GPa can be many times that."}, "notes": ["The remaining notes are on the crystal's structure and ground state.", "The gap in r²SCAN is typically 20 to 30% too narrow, by our tests."], "caution": "Some of these results are doubtful; see the notes after them.", "values": {"gap_slope_with_pressure_meV_per_GPa": 22.4, "gap_slope_with_log_volume_eV": -1.14, "least_direct_gap_slope_with_log_volume_eV": -0.16, "hydrostatic_bulk_modulus_GPa": 51.0}, "measured": ["The measured bulk modulus is 44 ± 2 GPa, at room temperature (quoted by Yartys et al., arXiv:2005.03410, 2020).", "Crystals usually soften as they warm, so a modulus that is measured at room temperature tends to lie below the true one at 0 K.", "Measured: bulk modulus 44 GPa (295 K)."], "structure": {"cell": {"a": 4.475, "b": 5.403, "c": 4.904}, "sites": [["Mg", "4c", 0, 0.1658, 0.25], ["H", "8d", 0.228, 0.11, 0.5804]], "relaxed_in": "r²SCAN", "starting_structure": "a calculated one from the Materials Project"}, "ground_state": {"method": "r²SCAN", "program": "dft", "energy_above_hull_meV_per_atom": 0, "band_gap_eV": 4.29, "magnetic_order": "none"}, "notes_on_the_results": {"notes": ["With 2% less and more volume (steps of 0.02 in ln V), and the shape and atoms relaxed, the pressure changes by +1.05 and −0.99 GPa, which is a bulk modulus of 51.0 GPa. Each 1% of volume changes a by 0.32%, b by 0.38% and c by 0.30%.", "The r²SCAN gap changes by +22 meV when squeezed and by −24 meV when stretched, so dE/d ln V is −1.14 eV and dE/dP is 22.4 meV per GPa.", "The least direct gap changes by +2 meV when squeezed and by −4 meV when stretched, so its dE/d ln V is −0.16 eV and its dE/dP is 3.2 meV per GPa.", "A slope of under 1 eV in the volume is within the method's error, so even its sign is unsure.", "The remaining notes are on the crystal's structure and ground state.", "The crystal's relaxation began in space group Pca2_1 with 12 atoms in the primitive cell, and ended within 0.03 Å of the higher symmetry of space group Pbcn."]}, "run_times": {"this_property": ["r²SCAN relaxation in a fixed cell, 6 runs (12 atoms, 300 k-points): from 5 s (1 step) to 10 s (4 steps) on 16 vCPUs (Intel Xeon), summing to 41 s.", "r²SCAN single point with band energies, 3 runs (12 atoms, bands at 57 k-points): from 9 s (72 k-points) to 10 s (96 k-points) on 4 vCPUs (Intel Xeon), summing to 29 s.", "Together these used 13 vCPU-minutes."]}}